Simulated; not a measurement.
{"formula": "Sc1.958Al0.042O3", "space_group": "Ia-3", "property": "random alloy", "of": {"alloy": "(Sc1-xAlx)2O3", "x": 0.021}, "method": {"name": "r²SCAN on a special quasirandom cell of 120 atoms, at 0 K and without the entropy of mixing; the gap is HSE06's without spin–orbit coupling, self-consistent on one k-point, plus what a dense mesh adds in the end members, and with degenerate band edges averaged", "program": "The DFT code, and icet 4.0 for the arrangement", "known_error": "In our tests on crystals other than halides to which it gave 4 to 6 eV, HSE06 missed 14 measured band gaps by 0.4 eV on average, nearly always too narrow, and 28 edges of absorption by as much, either way."}, "notes": ["In our tests two codes' mixing energies differed by up to 1.3 meV per atom, which here would be 0.16 eV in the interaction parameter.", "The cell holds a single Al atom, so it shows an isolated impurity and no clusters.", "The distances are means over each shared site's 6 nearest atoms.", "Al could take 2 kinds of site, and which it prefers wasn't sought.", "The formation energy is relative to hcp Sc (ferromagnetic in r²SCAN, unlike the real metal; the moments lower that metal by about 40 meV per Sc atom), fcc Al and O₂ molecules."], "caution": "Some of these results are doubtful; see the notes after them.", "structure": {"cell": {"a": 9.817}, "sites": [[{"Sc": 0.979, "Al": 0.021}, "8a", 0, 0, 0], [{"Sc": 0.979, "Al": 0.021}, "24d", 0.2856, 0, 0.25], ["O", "48e", 0.0957, 0.1418, 0.6312]], "relaxed_in": "r²SCAN", "starting_structure": "one between the relaxed Sc2O3 and Al2O3, both begun in the structure of Sc2O3, which is a measured one from the Crystallography Open Database"}, "values": {"band_gap_eV": 5.7, "band_gap_with_spin_orbit_eV": 5.69, "gap_type": null, "valence_top_at": "Γ", "conduction_bottom_at": "Γ", "bowing_at_this_x_eV": 1.54, "end_members_gaps_in_this_structure_eV": {"Sc2O3": 5.69, "Al2O3": 7.32}, "mixing_energy_meV_per_atom": 6.3, "interaction_parameter_eV_per_shared_site": 0.768, "formation_energy_eV_per_atom": -3.839, "density_g_per_cm3": 3.85, "volume_Å3_per_atom": 11.83, "volume_above_vegards_law_percent": 0.0, "mean_nearest_neighbour_distances_Å": {"Sc–O": 2.12, "Al–O": 1.99}}, "ground_state": {"method": "r²SCAN", "program": "dft", "energy_above_hull_meV_per_atom": 6}, "notes_on_the_results": {"notes": ["The direct and indirect gaps are too close to tell which is the smaller.", "The structure is the supercell's average, in Sc2O3's symmetry, and the atoms lie up to 0.16 Å from its sites. A learned potential took the relaxation's first steps, and DFT finished it."]}, "run_times": {"this_property": ["The learned potential PET-MAD, first guess at the structure, which DFT may not use, 2 runs (40 atoms): 12 to 23 s each on 4 vCPUs (AMD EPYC).", "r²SCAN single point (40 atoms, 3×3×3 k-mesh, spin-polarised): 23 s on 4 vCPUs (Intel Xeon).", "r²SCAN single point (40 atoms, 5×5×5 k-mesh): 6 s on 16 vCPUs (AMD EPYC).", "r²SCAN relaxation (40 atoms, 3×3×3 k-mesh, 5 steps): 5 s on 16 vCPUs (AMD EPYC).", "r²SCAN single point with band energies (40 atoms, 3×3×3 k-mesh, bands at 25 k-points): 7 s on 16 vCPUs (AMD EPYC).", "r²SCAN single point with band energies (40 atoms, 3×3×3 k-mesh, bands at 2 k-points): 16 s on 4 vCPUs (Intel Xeon).", "r²SCAN single point, 4 runs (40 atoms): from 16 s (3×3×3 k-mesh, spin-polarised) to 39 s (24 k-points) on 4 vCPUs (Intel Xeon), summing to 1.9 min.", "r²SCAN single point (40 atoms, 5×5×5 k-mesh): 8 s on 16 vCPUs (Intel Xeon).", "r²SCAN relaxation, 3 runs: from 5 s (40 atoms, 3×3×3 k-mesh, 2 steps) to 88 s (120 atoms, 2×2×2 k-mesh, 4 steps) on 16 vCPUs (Intel Xeon), summing to 1.7 min.", "r²SCAN relaxation (40 atoms, 3×3×3 k-mesh, 6 steps): 22 s on 4 vCPUs (Intel Xeon).", "r²SCAN single point with band energies, 4 runs: from 6 s (40 atoms, 3×3×3 k-mesh, bands at 19 k-points) to 98 s (120 atoms, 1 k-point, bands at 14 k-points) on 16 vCPUs (Intel Xeon), summing to 2.1 min.", "r²SCAN single point with band energies, 2 runs (40 atoms, 3 k-points, bands at 3 k-points): 18 to 25 s each on 4 vCPUs (Intel Xeon).", "The learned potential PET-MAD, relaxations of the shaken end members, with the choice of their supercell (120 atoms): 41 s on 4 vCPUs (AMD EPYC).", "HSE06 single point with band energies, 4 runs (40 atoms, bands at 3 k-points): from 38 s to 76 s (both of those: 3 k-points) on 16 vCPUs (Intel Xeon), summing to 3.5 min.", "icet and the learned potential PET-MAD, search for a special quasirandom structure, and its relaxation to start DFT from (120 atoms): 79 s on 4 vCPUs (AMD EPYC).", "r²SCAN+SOC single point with band energies, 2 runs (40 atoms, 3 k-points, bands at 3 k-points): 16 to 21 s each on 16 vCPUs (Intel Xeon).", "HSE06 single point with unfolded bands (120 atoms, 1 k-point, bands at 3 k-points): 27 min on 16 vCPUs (Intel Xeon).", "Together these used 9.9 vCPU-hours.", "Its runs, timed or not, include those on its pure end members."]}}